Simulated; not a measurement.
{"formula": "Sc3C", "space_group": "R-3m", "property": "surface energy and work function", "of": {"face": "(0 0 0 1)", "terminations": ["Sc, with C at 1.23 Å beneath it as cut", "Sc, with Sc at 2.96 Å and C at 4.19 Å beneath it as cut"]}, "method": {"name": "r²SCAN on a slab", "program": "dft", "known_error": "In our r²SCAN tests on four faces of Fe and Ni, work functions were 0.25 to 1.0 eV too low, and Fe's mean surface energy matched measurement; other magnets' are untested."}, "notes": ["The slab was started in the crystal's magnetic order, and no other was tried at the face.", "The surface stress is rough: in our test on one face of a metal, it went from 0.8 to 1.9 N/m with the mesh and the thickness.", "The moments are sizes, for each element's outermost atoms, however deep those lie. Each is within a sphere whose radius is about 0.4 of its atom's shortest bond, so a change in that bond at the face changes the value by that alone.", "The cut breaks 31.4 Sc–Sc (3.53 Å) bonds per nm², for the two new faces together.", "The slab's two sides differ, so its energy and stress are their means, and any pair of numbers is in the order of the terminations.", "The slab is bare and stoichiometric. A learned potential (PET-OMat) chose its cut and starting positions, from which r²SCAN relaxed it, with its middle held. A reconstruction may have been missed, and no other thickness was tried.", "The remaining notes are on the crystal's structure and ground state.", "r²SCAN can give a metal moments that are too large, or that the real one lacks, and can choose the wrong order."], "caution": "Some of these results are doubtful; see the notes after them.", "values": {"mean_surface_energy_J_per_m2": 0.94, "work_function_eV": [4.0, 3.81], "mean_tensile_surface_stress_averaged_over_directions_N_per_m": -0.1, "outer_atoms_move_out_from_slab_middle_A": [{"Sc": -0.22}, {"Sc": 0.0}], "moment_within_spheres_of_topmost_atoms_μB": [{"Sc": 0.04}, {"Sc": 0.09}], "their_moment_within_spheres_in_the_crystal_μB": [{"Sc": 0.04}, {"Sc": 0.67}]}, "structure": {"cell": {"a": 3.321, "c": 25.114}, "sites": [["Sc", "3a", 0, 0, 0], ["Sc", "6c", 0, 0, 0.2155], ["C", "3b", 0, 0, 0.5]], "relaxed_in": "r²SCAN", "starting_structure": "a calculated one from the Alexandria database", "slab": {"atoms": 8, "thickness_A": 16.7, "surface_cell": {"a": 3.32, "b": 3.32, "gamma": 120.0}}}, "ground_state": {"method": "r²SCAN", "program": "dft", "energy_above_hull_meV_per_atom": 78, "magnetic_order": "antiferromagnetic"}, "notes_on_the_results": {"notes": ["The final run leaves forces of up to 0.26 eV/Å, so the slab isn't fully relaxed.", "The final run lies 0.06 J/m² below the end of the relaxation, so it may be in another state of its spins or orbitals, in which the atoms weren't relaxed.", "Another cut of this face gives 0.94 J/m²."]}, "run_times": {"this_property": ["The learned potential PET-OMat, first guess at the structure, which DFT may not use (8 atoms): 7 s on 4 vCPUs (AMD EPYC).", "The learned potential PET-OMat, screening and relaxations of candidate slabs, 3 runs (at most 96 atoms): from 56 s (1 face) to 2.9 min (13 faces) on 16 vCPUs (AMD EPYC), summing to 4.9 min.", "r²SCAN relaxation in a fixed cell, 7 runs (spin-polarised, cell with vacuum): from 20 s (8 atoms, 121 k-points, 5 steps) to 3.6 min (32 atoms, 33 k-points, 7 steps) on 16 vCPUs, summing to 14 min.", "r²SCAN single point (8 atoms, 289 k-points, spin-polarised, cell with vacuum): 90 s on 4 vCPUs (Intel Xeon).", "r²SCAN single point, 8 runs (spin-polarised): from 41 s (8 atoms, 1,564 k-points) to 3.7 min (16 atoms, 680 k-points) on 16 vCPUs, summing to 16 min.", "Together these used 9.2 vCPU-hours.", "These runs were for 5 cuts of its faces together."]}}